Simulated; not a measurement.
{"material": "amorphous As₁₇Se₅₈Te₁₃S₁₂", "family": "infrared chalcogenide glasses", "design": {"base": "Se", "second": "S", "second_percent": 12, "third": "Te", "third_percent": 13, "fourth": "As", "fourth_percent": 17}, "nominal_atomic_percent": {"As": 17.0, "S": 12.0, "Se": 58.0, "Te": 13.0}, "method": "One cell of this glass, which learned potentials quenched from the melt and DFT then relaxed. One cell's values scatter about the glass's. The melts were cooled under a load, which was chosen to bring six trial glasses near their measured densities. So fast a quench leaves more disorder than a real glass has, and the composition may really crystallise or unmix. VASP then calculated the cells in r²SCAN+rVV10 at one k-point, without spin. A cell counts as relaxed if no force is over 0.15 eV/Å. A learned potential proposes how the ions follow a strain or a field, and directions in which it slides are pinned. That can leave one cell's modulus a fifth too high. The moduli are Voigt's averages, an upper bound. Neighbours are counted within 0.4 Å of the sum of their covalent radii but not across four-membered rings, and their means are over the atoms. The mean bond length averages each kind of bond's median. The formation energy is from the elements' crystals and molecules, whose runs had their own cutoff and k-meshes, with no correction. The electrons' responses are plain r²SCAN's. The spectrum is of independent electrons on a finer mesh, with the empty bands raised by HSE06's shift. Tauc's line is fitted where α is 100,000 to 400,000 per cm. The index is at 1550 nm, from that spectrum alone. The index leaves out the defects' absorption, below the Tauc gap or under 0.25 eV in r²SCAN. A nearly gapless cell's index can be a fifth from the others'.", "check_against_measurements": {"summary": "Against measurements on chalcogenide films and glasses, this method's mean error, and its root-mean-square error in a change, were: density 3% low and 4% (32 cases, and 1 with no value); Young's modulus 14% low and 20% (32 cases); index 7% high and 11% (18 cases); dielectric constant κ 4% high and 24% (8 cases, and 2 with no value); Tauc gap 22% low and 29% (27 cases). Over amorphous materials of all sorts, they were 1% high and 2% for 50 bond lengths, and 1% high and 13% for 53 coordination numbers. Between like materials the Tauc gap did no better than predicting no change. There were too few cases to judge dielectric constant κ. No formation energy or thermal conductivity was compared.", "properties": {"density": {"bar": "met", "least_change_taken_as_resolved": "10%"}, "Young's modulus": {"bar": "missed, with an error in a change of 20%, against a bar of 13% and 44% for predicting no change", "least_change_taken_as_resolved": "22%"}, "refractive index": {"bar": "missed, with an error in a change of 11%, against a bar of 3.5% and 22% for predicting no change", "least_change_taken_as_resolved": "13%"}, "mean bond length": {"bar": "missed, with an error in a change of 2.7% among films, against a bar of 2% and 22% for predicting no change", "least_change_taken_as_resolved": "4%"}, "mean coordination number": {"bar": "missed, with an error in a change of 13% (15% among films), against a bar of 10% and 69% for predicting no change", "least_change_taken_as_resolved": "17%"}}, "failed": {"Tauc gap, between like materials": "an error in a change of 29%, against a bar of 9% and 24% for predicting no change"}}, "atoms_in_the_cell": {"As": 16, "S": 12, "Se": 57, "Te": 13}, "density_g_per_cm3": 4.352, "youngs_modulus_gpa": 15.778, "mean_coordination": 2.163, "mean_bond_length_angstrom": 2.418, "formation_energy_ev_per_atom": 0.045, "refractive_index": 2.919, "tauc_gap_ev": 1.427, "bulk_modulus_gpa": 12.25, "shear_modulus_gpa": 6.138, "hse06_gap_between_levels_at_gamma_ev": 0.309, "failures": ["It gave no response to a field. Its gap in r²SCAN is under 0.25 eV, which is too narrow for a finite field."], "structure_from_the_learned_potential": {"cubic_cell_side_angstrom": 14.309, "positions_angstrom": {"As": [[14.277, 6.847, 9.896], [2.646, 6.692, 6.433], [10.398, 12.534, 11.616], [3.354, 6.93, 9.972], [1.314, 13.495, 2.659], [11.369, 4.7, 11.455], [4.573, 4.157, 3.285], [1.757, 5.522, 0.239], [1.999, 12.721, 13.479], [2.288, 13.835, 10.497], [8.996, 7.085, 10.721], [9.525, 2.672, 14.275], [1.031, 9.852, 7.914], [14.121, 3.573, 3.356], [11.498, 10.015, 13.412], [6.442, 6.966, 3.064]], "S": [[6.626, 4.906, 3.911], [5.319, 1.196, 10.573], [9.085, 4.949, 11.423], [2.105, 5.014, 12.403], [7.789, 2.824, 9.107], [7.629, 14.182, 13.015], [14.122, 11.362, 9.032], [3.865, 3.387, 5.316], [2.715, 10.868, 12.432], [9.951, 10.323, 11.746], [3.797, 7.347, 4.536], [7.079, 4.881, 0.487]], "Se": [[13.554, 10.443, 12.22], [5.701, 11.239, 6.358], [11.372, 1.29, 13.602], [8.119, 6.709, 1.192], [7.613, 7.681, 5.027], [11.637, 4.851, 9.035], [0.059, 0.342, 10.23], [1.63, 8.417, 10.744], [2.241, 10.647, 4.632], [0.885, 7.81, 0.109], [8.208, 1.341, 5.57], [11.782, 2.944, 3.569], [0.481, 0.667, 0.926], [4.536, 12.711, 3.297], [5.868, 12.656, 1.424], [6.887, 8.381, 13.025], [1.69, 5.374, 9.009], [0.271, 2.112, 8.628], [4.334, 4.985, 6.745], [7.735, 4.426, 7.642], [9.034, 14.065, 7.139], [11.104, 12.704, 9.294], [8.751, 1.399, 1.85], [2.442, 8.626, 3.365], [10.844, 10.425, 2.65], [2.053, 11.611, 1.301], [13.736, 8.032, 7.832], [5.149, 1.857, 2.857], [4.31, 1.703, 0.655], [0.071, 5.11, 5.197], [8.881, 9.821, 8.392], [10.047, 12.146, 1.241], [6.869, 6.89, 9.691], [7.908, 10.282, 14.041], [4.074, 7.995, 7.897], [0.734, 1.779, 4.704], [8.2, 9.912, 4.486], [13.484, 4.236, 14.217], [3.207, 1.771, 10.544], [6.225, 1.328, 8.558], [3.928, 6.841, 0.205], [10.549, 6.95, 8.772], [11.997, 10.573, 8.882], [8.177, 13.313, 11.06], [11.705, 7.655, 13.056], [13.422, 12.685, 3.138], [13.929, 12.673, 12.885], [13.262, 0.534, 5.607], [2.1, 2.417, 0.935], [12.989, 7.424, 0.8], [2.777, 12.939, 8.301], [11.428, 2.27, 11.352], [12.621, 1.935, 7.404], [0.246, 10.754, 5.796], [7.745, 2.058, 12.752], [5.926, 13.237, 5.158], [6.47, 10.356, 1.592]], "Te": [[10.972, 0.119, 2.17], [10.508, 12.746, 5.53], [9.491, 3.493, 5.993], [5.489, 5.468, 13.072], [10.563, 4.911, 2.391], [13.339, 10.28, 1.963], [10.114, 9.993, 6.307], [10.935, 6.881, 4.302], [4.905, 11.855, 12.038], [13.677, 7.304, 4.026], [5.93, 9.246, 10.757], [0.123, 3.588, 12.001], [5.162, 11.978, 8.781]]}}, "structure_relaxed_by_dft": {"cubic_cell_side_angstrom": 14.349, "positions_angstrom": {"As": [[0.084, 6.936, 10.013], [2.658, 6.848, 6.211], [10.584, 12.581, 11.617], [3.5, 6.92, 9.757], [1.465, 13.482, 2.767], [11.434, 4.608, 11.493], [4.757, 4.159, 3.137], [1.761, 5.633, 0.121], [1.926, 12.956, 13.517], [2.162, 14.189, 10.388], [9.289, 7.26, 10.572], [9.447, 2.586, 14.312], [1.024, 9.883, 7.946], [14.213, 3.443, 3.647], [11.612, 10.067, 13.5], [6.625, 6.995, 2.871]], "S": [[6.735, 4.967, 3.871], [4.701, 1.99, 10.862], [9.25, 5.19, 11.503], [2.222, 4.896, 12.374], [7.689, 2.945, 9.52], [7.614, 14.056, 12.959], [14.087, 11.444, 8.963], [3.857, 3.429, 5.126], [2.558, 11.209, 12.25], [10.06, 10.393, 11.853], [3.752, 7.409, 4.28], [7.047, 4.91, 0.419]], "Se": [[13.622, 10.561, 12.204], [5.551, 11.26, 6.515], [11.329, 1.332, 13.431], [8.332, 6.596, 1.063], [7.619, 7.777, 4.905], [11.822, 4.842, 9.064], [14.153, 0.369, 10.36], [1.869, 8.398, 10.762], [2.364, 10.713, 4.652], [0.787, 7.828, 14.148], [8.159, 1.233, 5.44], [11.887, 2.78, 3.845], [0.588, 0.753, 1.166], [4.75, 12.84, 3.305], [6.674, 12.473, 2.027], [7.201, 8.489, 12.827], [1.702, 5.479, 8.927], [14.109, 2.25, 8.879], [4.267, 5.061, 6.542], [7.404, 4.193, 7.718], [8.933, 14.055, 7.114], [11.058, 12.651, 9.215], [8.901, 1.277, 1.903], [2.404, 8.81, 3.221], [11.0, 10.457, 2.667], [2.226, 11.753, 1.232], [13.699, 8.105, 7.989], [5.395, 1.87, 2.716], [4.372, 1.762, 0.599], [0.041, 5.044, 5.441], [8.699, 9.63, 8.298], [10.216, 12.167, 1.239], [7.011, 7.048, 9.914], [7.987, 10.263, 14.121], [4.224, 7.999, 7.709], [0.822, 1.694, 5.066], [8.219, 10.017, 4.405], [13.626, 4.279, 14.148], [2.845, 2.066, 9.677], [6.268, 1.27, 9.456], [3.902, 7.031, 14.304], [10.45, 6.664, 8.46], [12.009, 10.509, 8.875], [8.409, 13.381, 10.996], [11.582, 7.666, 13.244], [13.576, 12.659, 3.197], [13.888, 12.756, 13.021], [13.369, 0.372, 5.796], [2.237, 2.462, 1.258], [13.025, 7.452, 0.78], [2.434, 12.831, 8.385], [11.019, 2.222, 11.245], [12.371, 1.785, 7.428], [0.333, 10.763, 5.781], [7.559, 1.896, 12.93], [5.658, 13.348, 5.397], [6.425, 10.14, 1.59]], "Te": [[11.137, 0.069, 2.217], [10.52, 12.736, 5.63], [9.27, 3.376, 6.198], [5.468, 5.553, 13.031], [10.75, 4.675, 2.475], [13.498, 10.34, 1.952], [10.067, 9.96, 6.308], [11.036, 6.763, 4.242], [4.897, 11.895, 12.264], [13.771, 7.163, 4.108], [5.853, 9.534, 10.806], [0.531, 3.163, 12.326], [4.901, 12.054, 8.858]]}}, "run_times": ["melt and quench on a learned NEP in LAMMPS, and an anneal on PET-MAD-S 1.6, 6 runs (98 to 102 atoms): 1,184 to 1,648 s each on 4 vCPUs (AMD EPYC).", "r²SCAN+rVV10 relaxation in VASP, 6 runs (98 to 102 atoms): 674 to 1,996 s each on 16 vCPUs (AMD EPYC, Intel Xeon).", "r²SCAN response to a field in VASP (98 atoms): 2,174 s on 16 vCPUs (AMD EPYC).", "r²SCAN+rVV10 force constants in VASP (98 atoms): 869 s on 16 vCPUs (Intel Xeon).", "r²SCAN+rVV10 elastic constants in VASP, 6 runs (98 to 102 atoms): 1,030 to 1,951 s each on 16 vCPUs (AMD EPYC, Intel Xeon).", "HSE06 levels in VASP, 4 runs (98 to 102 atoms): 215 to 310 s each on 16 vCPUs (AMD EPYC, Intel Xeon).", "r²SCAN optical spectrum in VASP, 4 runs (98 to 102 atoms): 563 to 1,067 s each on 16 vCPUs (AMD EPYC, Intel Xeon).", "r²SCAN response to a field in VASP, with no result, 3 runs: 84 to 105 s each on 16 vCPUs (AMD EPYC, Intel Xeon)."]}